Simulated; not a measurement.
{"formula": "MnF2", "space_group": "P4_2/mnm", "property": "the electronic and static permittivities, Born charges and optical vibrations at Γ", "method": {"name": "the dielectric response, starting from the crystal as relaxed in HSE06", "program": "our DFT code", "run_in": "HSE06", "as_run": ["Our DFT code calculated the response to a field and the vibrations at Γ by perturbation theory in HSE06, for the relaxed crystal, in its magnetic order."], "by_quantity": ["birefringence: HSE06, of the electrons alone, at long wavelengths; in size", "refractive index: HSE06, of the electrons alone, at long wavelengths"], "in_general": "Perturbation theory gives the electronic permittivity and, except in most magnets, the Born charges. Where it can't take the ground state's functional, another stands in. Harmonic vibrations give the ions' part. Against measurements, r²SCAN's electronic permittivity was typically 5% off (HSE06's 2%), at worst 31% high or 66% low, and the top frequency 3%. Across 120 crystals, r²SCAN's static permittivity was typically 4% off below 20, and 21% above. Our DFT code gives the electrons' response and force constants. A repeat uses VASP. Our own scripts take slopes where runs give only forces or Berry phases, impose symmetry and sum rules, find the modes, and apply Gonze and Lee's formulas."}, "values": {"electronic_permittivity": 2.28, "static_permittivity": 7.5, "refractive_index": 1.508, "birefringence": 0.027, "lowest_optical_vibration_at_Γ_in_cm⁻¹": 68, "highest_vibration_at_Γ_without_the_longitudinal_shift_in_cm⁻¹": 471, "highest_vibration_at_Γ_with_the_longitudinal_shift_in_cm⁻¹": 484}, "structure": {"cell": {"a": 4.901, "c": 3.31}, "sites": [["Mn", "2a", 0, 0, 0], ["F", "4f", 0.3046, 0.3046, 0]], "relaxed_in": "HSE06", "starting_structure": "a measured one from the Crystallography Open Database"}, "notes_on_the_results": {"notes": ["Our DFT code calculated the response to a field and the vibrations at Γ by perturbation theory in HSE06, for the relaxed crystal, in its magnetic order.", "Electronic permittivity ε∞, with the ions held: 2.25 in the plane of a and b and 2.33 along c, with a mean of 2.28. Well below the gap and above the vibrations, the mean gives a refractive index of 1.508, and the birefringence is 0.027, with the higher index for a field along c.", "Born charges in e, as means over directions: Mn +2.35 (principal values +2.10, +2.43 and +2.51), F −1.17 (principal values −1.56, −1.26 and −0.71).", "Static permittivity, with the ions free and the cell held: 7.77 in the plane of a and b and 7.06 along c, with a mean of 7.53. Of the 5.26 that the ions add to the mean, 2.42 comes from the vibration at 159 cm⁻¹ (kinetic energy 73% F and 27% Mn), 1.58 from that at 271 cm⁻¹ (59% F and 41% Mn) and 1.16 from that at 343 cm⁻¹ (84% F and 16% Mn). The polar vibrations' mean frequency, weighted by what each adds and taken over inverse squares, is 203 cm⁻¹.", "Optical vibrations at Γ, without the longitudinal shift, in cm⁻¹: 68, 120, 159* (×2), 228 (×2), 228, 252* (×2), 271*, 312, 319, 343* (×2), 471. Those marked * are infrared-active. The lowest one's kinetic energy is 100% F, and the highest one's 100% F. With the field that a long polar wave brings, the highest frequency in any direction is 484 cm⁻¹, and that vibration's kinetic energy is 69% F and 31% Mn."]}, "run_times": {"this_calculation": ["Our DFT code, HSE06 DFPT Γ-point phonons with their ground state (6 atoms, 175 k-points, spin-polarised): 9.6 min on 32 vCPUs (Intel Xeon).", "Our DFT code, HSE06 single point (6 atoms, 45 k-points, spin-polarised): 12 s on 16 vCPUs (Intel Xeon).", "Our DFT code, HSE06 DFPT permittivity and Born charges with their ground state (6 atoms, 45 k-points, 96-point k-mesh for the field's response in a reduced basis, 36-point k-mesh for the exact exchange in that response, spin-polarised): 9.7 min on 16 vCPUs (Intel Xeon).", "Together these used 7.7 vCPU-hours."]}}